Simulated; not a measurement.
{"conductor": "CoSi2 (fluorite)", "boundary": "Σ5 (310)[001] symmetric tilt boundary", "disorientation_deg": 36.9, "series": ["The resistance of grain boundaries in CoSi2 (fluorite): symmetric tilt about [001]", "The resistance of grain boundaries in CoSi2 (fluorite): the misorientation of the (310) twin, on other planes through [001]", "The resistance of the Σ5 (310)[001] symmetric tilt boundary in cubic conductors"], "method": "Landauer transmission at zero bias between two semi-infinite perfect crystals, from plane-wave PAW DFT in our DFT code, in r²SCAN, PBEsol and LAK (the meta-GGA of Lebeda, Aschebrock and Kümmel), all on one structure. The junction's potential comes from a slab of 351 atoms, with about 15 Å or more of each crystal, k-points that span 38 Å or more, a Gaussian smearing of 0.1 eV and no search for lower electronic states. The program then solved that slab again with Fermi–Dirac occupations at 300 K, on k-points that it chose for an error of 1% in the resistance (168 inequivalent ones in r²SCAN, where the table of runs counts the first run's). Each crystal's potential comes from a bulk run of its own. The plane waves fade out smoothly around 510 eV in r²SCAN, 390 eV in PBEsol and 570 eV in LAK. The conductance per area, G, is averaged over the electrons' energies at 300 K, with the atoms at rest, and is summed over 380 inequivalent k-points in r²SCAN, which the program refined. With G₁ and G₂ the perfect crystals' ballistic conductances, the specific resistance is 1/G − (1/G₁ + 1/G₂)/2, a formula that takes the arriving electrons' directions to be randomised. 1 fΩ m² is 10⁻¹⁵ Ω m².", "structure_found_by": "The clean boundary is flat, ordered and at 0 K. 6,984 trials on interatomic potentials, ranked by the learned potential PET-MAD, proposed its forms, at the crystal's own composition. r²SCAN relaxed the best in a periodic bicrystal, whose boundaries are about 12 Å apart, and this is the lowest that ended soundly, or the simplest that ties with it. It was then set between two perfect crystals at r²SCAN's lattice, which were held at the offset of that bicrystal's grains, and r²SCAN relaxed the 19 Å between them again, in a slab with about 7 Å or more of each.", "tests": "On 15 ordered grain boundaries in 11 conductors, 25 Å of each crystal in the slab changed the resistance by at most 0.5%. Relaxing a region about 10 Å thicker around each of those boundaries changed its resistance by at most 2%. As a second code, SIESTA with TBtrans repeated 200 of our smaller ordered boundaries in PBEsol, on the same structures and by the same formula. Of those, 95 had a guest, and 183 were drawn at random. It gave no result on 2 more. Our DFT code's whole resistance differed from SIESTA's by a median 1.3%, and by at most 20%.", "lab_check": "We found no usable measurement of the resistance of a boundary or fault in such a compound. On elemental metals' clean boundaries this method missed its lab check, as in earlier studies, since real polycrystals resisted up to several times as much.", "doubts": ["Some of these results are doubtful; see the notes after them."], "results": {"r²SCAN": {"specific_resistance_fOhm_m2": 2.36, "conductance_per_fOhm_m2": 0.2765, "perfect_crystal's_ballistic_conductance_per_fOhm_m2": 0.795, "percent_of_channels_reflected": 65.2, "program's_estimate_of_the_k_sum's_error_in_the_conductance_percent": 0.7}, "PBEsol": {"specific_resistance_fOhm_m2": 2.23, "conductance_per_fOhm_m2": 0.2884, "perfect_crystal's_ballistic_conductance_per_fOhm_m2": 0.808, "percent_of_channels_reflected": 64.3, "program's_estimate_of_the_k_sum's_error_in_the_conductance_percent": 0.6}, "LAK": {"specific_resistance_fOhm_m2": 2.48, "conductance_per_fOhm_m2": 0.2665, "perfect_crystal's_ballistic_conductance_per_fOhm_m2": 0.787, "percent_of_channels_reflected": 66.1, "program's_estimate_of_the_k_sum's_error_in_the_conductance_percent": 0.7}}, "range_across_methods_as_percent_of_their_mean": 10.7, "resistivity_that_one_such_boundary_across_a_line_every_10_nm_would_add_uOhm_cm": {"r²SCAN": 23.6, "PBEsol": 22.3, "LAK": 24.8}, "copper_calculated_likewise": {"boundary": "Σ5 (210)[001] symmetric tilt boundary", "specific_resistance_fOhm_m2": {"r²SCAN": 0.142, "PBEsol": 0.14, "LAK": 0.146}, "this_boundary's_over_that": {"r²SCAN": 17, "PBEsol": 16, "LAK": 17}}, "the_boundary": {"about": "In r²SCAN, for the clean boundary in the periodic bicrystal. A bond joins unlike atoms within 2.88 Å. An atom is disturbed if its neighbours lie, as a root mean square, over a tenth of the shortest bond from their places in either grain.", "lattice_constants_A": [5.316, 5.316, 5.316], "energy_J_m2": 1.29, "excess_volume_A3_per_A2": 0.22, "repeat's_area_A2": 89.4, "the_boundary's_plane_is": "no mirror or glide plane", "disturbed_atoms_per_nm2": 56.0, "net_bonds_missing_per_nm2": 7.8, "shortest_distances_A": {"bicrystal": {"Co–Co": 2.49, "Co–Si": 2.18, "Si–Si": 2.38}, "bulk": {"Co–Co": 3.76, "Co–Si": 2.3, "Si–Si": 2.66}}}, "its_electrons": {"method": "r²SCAN", "percent_reflected_at_0.15_eV_below_the_Fermi_level_at_it_and_0.15_eV_above": [64, 65, 66], "least_and_most_Bader_charge_e": {"between_the_crystals": {"Si": [-0.03, 0.65], "Co": [-1.2, -0.2]}, "in_the_lower_crystal": {"Si": 0.58, "Co": -1.16}}}, "structure": {"repeat_in_the_plane_A": [[10.6311, 0.0, 0.0], [0.0, 8.4046, 0.0]], "lower_crystal": {"fills_the_heights_below_A": 3.24, "vectors_A": [[-5.3155, 0.0, 0.0], [0.0, -8.4046, 0.0], [2.6578, -2.5214, 0.8405]], "atoms_A": [["Co", 5.308, 0.142, 6.181], ["Si", 6.637, -0.699, 7.862], ["Si", 9.294, -2.38, 11.224]]}, "atoms_between_A": [["Si", 6.637, 3.501, 3.667], ["Si", 1.33, 3.497, 3.667], ["Si", 3.979, 3.502, 3.666], ["Si", 9.287, 3.499, 3.668], ["Co", 7.962, 7.71, 3.653], ["Co", 2.653, 7.708, 3.66], ["Si", 9.284, 0.989, 4.494], ["Si", 3.989, 0.977, 4.504], ["Si", 6.628, 0.978, 4.509], ["Si", 1.327, 0.986, 4.496], ["Co", -0.008, 5.181, 4.494], ["Co", 5.309, 5.182, 4.502], ["Si", 1.321, 6.864, 5.334], ["Si", 6.631, 6.87, 5.338], ["Si", 9.294, 6.868, 5.325], ["Si", 3.986, 6.865, 5.341], ["Co", 2.666, 2.656, 5.354], ["Co", 7.949, 2.658, 5.358], ["Si", 3.994, 4.338, 6.187], ["Si", 9.282, 4.351, 6.163], ["Si", 1.342, 4.354, 6.15], ["Si", 6.632, 4.347, 6.189], ["Co", 5.307, 0.144, 6.211], ["Co", -0.016, 0.148, 6.168], ["Si", 9.283, 1.822, 7.031], ["Si", 1.327, 1.817, 7.022], ["Co", 2.661, 6.026, 7.023], ["Co", 7.966, 6.044, 7.012], ["Si", 3.97, 1.816, 7.057], ["Si", 6.641, 1.824, 7.072], ["Co", 0.014, 3.528, 7.816], ["Si", 1.319, 7.708, 7.816], ["Si", 9.28, 7.734, 7.844], ["Si", 3.995, 7.688, 7.885], ["Si", 6.618, 7.687, 7.892], ["Co", 5.317, 3.516, 7.911], ["Si", 9.346, 5.245, 8.65], ["Si", 1.304, 5.228, 8.68], ["Si", 6.705, 5.164, 8.697], ["Si", 3.941, 5.162, 8.708], ["Co", 2.606, 0.934, 8.75], ["Co", 7.961, 0.957, 8.77], ["Si", 9.308, 2.657, 9.447], ["Si", 3.9, 2.697, 9.484], ["Si", 1.305, 2.677, 9.505], ["Co", 0.002, 7.024, 9.558], ["Co", 5.317, 6.777, 9.634], ["Si", 6.672, 2.743, 9.638], ["Si", 3.977, 0.09, 10.348], ["Co", 8.172, 4.365, 10.365], ["Si", 6.602, 0.088, 10.378], ["Co", 2.557, 4.346, 10.445], ["Si", 9.282, 0.281, 10.571], ["Si", 1.278, 0.295, 10.572], ["Si", 1.393, 6.221, 11.103], ["Si", 9.214, 6.235, 11.112], ["Co", 5.185, 1.847, 11.133], ["Si", 3.903, 6.053, 11.178], ["Si", 6.695, 5.868, 11.185], ["Co", 10.559, 2.119, 11.294], ["Co", 0.024, 4.676, 11.94], ["Si", 4.257, 3.767, 12.22], ["Co", 6.594, 3.617, 12.241], ["Si", 1.759, 3.107, 12.343], ["Si", 8.839, 3.263, 12.385], ["Si", 3.386, 1.261, 12.386], ["Si", 6.977, 1.34, 12.412], ["Co", 7.907, 7.63, 12.436], ["Co", 2.616, 7.564, 12.475], ["Si", 10.571, 1.45, 13.371], ["Si", 1.329, 5.7, 13.545], ["Si", 9.339, 5.734, 13.551], ["Si", 6.699, 5.718, 13.561], ["Si", 3.907, 5.903, 13.582], ["Co", 5.166, 1.894, 13.628], ["Co", 2.795, 4.005, 14.244], ["Si", 9.212, 8.15, 14.361], ["Si", 1.395, 8.174, 14.373], ["Co", 8.007, 4.082, 14.376], ["Si", 6.591, 8.361, 14.373], ["Si", 3.995, 8.374, 14.388], ["Co", 5.318, 6.629, 15.123], ["Si", 1.371, 2.409, 15.192], ["Co", 0.025, 6.555, 15.205], ["Si", 9.276, 2.414, 15.23], ["Si", 6.662, 2.438, 15.282], ["Si", 3.949, 2.4, 15.411], ["Si", 1.388, 4.875, 16.017], ["Co", 7.981, 0.687, 16.038], ["Si", 4.017, 4.923, 16.06], ["Si", 9.302, 4.895, 16.067], ["Si", 6.648, 4.933, 16.072], ["Co", 2.625, 0.683, 16.082], ["Co", 0.033, 3.215, 16.861], ["Si", 9.324, 7.422, 16.898], ["Si", 6.639, 7.42, 16.896], ["Si", 4.002, 7.428, 16.897], ["Si", 1.312, 7.407, 16.92], ["Co", 5.329, 3.257, 16.965], ["Si", 9.311, 1.544, 17.735], ["Co", 2.67, 5.738, 17.715], ["Si", 6.66, 1.544, 17.74], ["Si", 1.329, 1.539, 17.765], ["Co", 7.983, 5.753, 17.739], ["Si", 3.986, 1.538, 17.778], ["Si", 9.323, 4.057, 18.566], ["Si", 1.336, 4.063, 18.576], ["Co", -0.001, 8.271, 18.591], ["Co", 5.324, 8.264, 18.579], ["Si", 6.673, 4.081, 18.614], ["Si", 3.984, 4.075, 18.616], ["Si", 3.989, 6.583, 19.422], ["Si", 9.312, 6.579, 19.426], ["Si", 6.655, 6.587, 19.43], ["Si", 1.337, 6.577, 19.415], ["Co", 2.659, 2.386, 19.441], ["Co", 7.988, 2.381, 19.426], ["Si", 1.337, 0.696, 20.276], ["Si", 6.655, 0.697, 20.268], ["Si", 3.994, 0.695, 20.276], ["Si", 9.306, 0.699, 20.276], ["Co", 0.009, 4.896, 20.26], ["Co", 5.324, 4.91, 20.276], ["Si", 9.312, 3.22, 21.111], ["Si", 3.996, 3.223, 21.118], ["Si", 1.332, 3.221, 21.119], ["Si", 6.655, 3.221, 21.112], ["Co", 7.985, 7.42, 21.11], ["Co", 2.663, 7.418, 21.106], ["Si", 6.654, 5.744, 21.952], ["Si", 1.333, 5.74, 21.944], ["Si", 9.313, 5.739, 21.946], ["Si", 3.993, 5.743, 21.952], ["Co", 5.325, 1.54, 21.951], ["Co", 0.006, 1.538, 21.955]], "upper_crystal": {"fills_the_heights_above_A": 22.372, "vectors_A": [[5.3155, 0.0, 0.0], [0.0, 8.4046, 0.0], [-2.6578, 2.5214, 0.8405]], "atoms_A": [["Co", 5.323, 8.263, 18.589], ["Si", 3.995, 9.103, 20.27], ["Si", 1.337, 10.784, 23.632]]}}, "notes_on_the_results": {"doubts": ["Few or none of the search's random starts led straight to this form, so a lower one may well exist."]}, "run_times": ["r²SCAN relaxation between two leads, in our DFT code (231 atoms): 19 s on one H200.", "r²SCAN transmission in our DFT code (351 atoms): 6,912 s on one H200.", "PBEsol transmission in our DFT code (351 atoms): 753 s on one H200.", "LAK transmission in our DFT code (351 atoms): 5,200 s on one H200."]}